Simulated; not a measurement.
{"series": "Wet etching of Si(OH)₃–OSi(OH)₃, with 4 further water molecules", "what_changes": "the etchant", "about": "These values are gathered from the members' own records, and the series may have further members that aren't given here. A pair of members is compared in the methods that have both. The methods disagree on it if two put it in opposite orders, each by more than any stated margin, and it's otherwise too close to tell if one is within that margin. Signs are counted likewise. A percentage is null where the mean size is within the margin. Agreement between methods doesn't show that they're right.", "quantities": [{"quantity": "the free-energy barrier at 25 °C, in kJ/mol, as the largest rise from the separate reactants, their complex or an intermediate", "methods_and_checks": ["Each cluster is a free molecule, whose name gives the bond that breaks after a dash, or as atoms 1 and 2 of its SMILES, and one step's rate isn't a film's etch rate. The functionals' values are def2-TZVPD single points by PySCF 2.15.1, in SMD water unless another continuum is named, on B3LYP-D4's structures, which a learned potential proposed, and with B3LYP-D4's vibrations. Any CCSD(T) is Psi4 1.11's DLPNO, with MP2's correction to the basis limit and ωB97M-V's solvation. The separate reactants are the cluster alone, and the etchant with its waters, each at 1 mol/L but for water, which is pure. Every method's barrier is along the path whose top is the lowest found by ωB97M-V, though it may start from a minimum beside that path, and every method's highest free energy is on that same path, which needn't be the lowest by the other methods. These calculations missed their check against measurements. ωB97M-V's barriers are 13 kJ/mol (17%) off on average for molecules in water, and order 49 of 53 clearly different pairs rightly, but its differences are about as far off as the measured ones are large. Against films' etch rates it's 27 kJ/mol (30%) off for Si, Ge and their compounds, and 44 (54%) too low for metals' oxides. It orders only 24 of 35 clear pairs of films rightly, and wrongly makes nitride faster than silica in dilute HF, and Ge slower than Si in H₂O₂.", {"for": ["OH⁻", "H₃O⁺ (hydrolysis)"], "about": "Water's own path also runs in such a bath, so a barrier above water's doesn't mean that this etchant slows the step."}, {"for": ["H₃O⁺ (hydrolysis)"], "about": "H₃O⁺ has to stay beside the bond, and one of its own few waters attacks, so its barrier is probably higher than in a bath. "}], "members": [{"member": "water", "note": "Associative.", "ωB97M-V": 78.0, "PBE0-D3(BJ)": 78.9, "r²SCAN-D4": 72.4, "LC-ωPBE-D3(BJ)": 78.5, "ωB97M-V in C-PCM": 89.0}, {"member": "OH⁻", "note": "Associative.", "ωB97M-V": 65.3, "PBE0-D3(BJ)": 66.3, "r²SCAN-D4": 60.8, "LC-ωPBE-D3(BJ)": 64.8, "ωB97M-V in C-PCM": 62.7}, {"member": "H₃O⁺ (hydrolysis)", "note": "Associative. Its record lists a doubt.", "PBE0-D3(BJ)": 82.0, "r²SCAN-D4": 76.9, "LC-ωPBE-D3(BJ)": 85.5, "ωB97M-V in C-PCM": 81.6}, {"member": "HF", "note": "Associative.", "ωB97M-V": 56.8, "PBE0-D3(BJ)": 54.3, "r²SCAN-D4": 46.6, "LC-ωPBE-D3(BJ)": 60.0, "ωB97M-V in C-PCM": 63.2}, {"member": "HF₂⁻", "note": "Associative.", "ωB97M-V": 42.8, "PBE0-D3(BJ)": 49.0, "r²SCAN-D4": 43.9, "LC-ωPBE-D3(BJ)": 48.4, "ωB97M-V in C-PCM": 43.8}, {"member": "H₃PO₄", "note": "Associative.", "ωB97M-V": 75.0, "LC-ωPBE-D3(BJ)": 68.2, "ωB97M-V in C-PCM": 76.2}]}, {"quantity": "the path's highest free energy above the separate reactants at 25 °C, in kJ/mol", "methods_and_checks": ["Each cluster is a free molecule, whose name gives the bond that breaks after a dash, or as atoms 1 and 2 of its SMILES, and one step's rate isn't a film's etch rate. The functionals' values are def2-TZVPD single points by PySCF 2.15.1, in SMD water unless another continuum is named, on B3LYP-D4's structures, which a learned potential proposed, and with B3LYP-D4's vibrations. Any CCSD(T) is Psi4 1.11's DLPNO, with MP2's correction to the basis limit and ωB97M-V's solvation. The separate reactants are the cluster alone, and the etchant with its waters, each at 1 mol/L but for water, which is pure. Every method's barrier is along the path whose top is the lowest found by ωB97M-V, though it may start from a minimum beside that path, and every method's highest free energy is on that same path, which needn't be the lowest by the other methods. These calculations missed their check against measurements. ωB97M-V's barriers are 13 kJ/mol (17%) off on average for molecules in water, and order 49 of 53 clearly different pairs rightly, but its differences are about as far off as the measured ones are large. Against films' etch rates it's 27 kJ/mol (30%) off for Si, Ge and their compounds, and 44 (54%) too low for metals' oxides. It orders only 24 of 35 clear pairs of films rightly, and wrongly makes nitride faster than silica in dilute HF, and Ge slower than Si in H₂O₂.", {"for": ["OH⁻", "H₃O⁺ (hydrolysis)"], "about": "Water's own path also runs in such a bath, so a barrier above water's doesn't mean that this etchant slows the step."}, {"for": ["H₃O⁺ (hydrolysis)"], "about": "H₃O⁺ has to stay beside the bond, and one of its own few waters attacks, so its barrier is probably higher than in a bath. "}], "members": [{"member": "water", "ωB97M-V": 78.0, "PBE0-D3(BJ)": 73.4, "r²SCAN-D4": 63.9, "LC-ωPBE-D3(BJ)": 78.5, "ωB97M-V in C-PCM": 89.0}, {"member": "OH⁻", "ωB97M-V": 33.9, "PBE0-D3(BJ)": 28.9, "r²SCAN-D4": 21.5, "LC-ωPBE-D3(BJ)": 39.1, "ωB97M-V in C-PCM": 20.6}, {"member": "H₃O⁺ (hydrolysis)", "PBE0-D3(BJ)": 82.0, "r²SCAN-D4": 76.9, "LC-ωPBE-D3(BJ)": 85.5, "ωB97M-V in C-PCM": 81.6}, {"member": "HF", "ωB97M-V": 56.8, "PBE0-D3(BJ)": 54.3, "r²SCAN-D4": 46.6, "LC-ωPBE-D3(BJ)": 60.0, "ωB97M-V in C-PCM": 63.2}, {"member": "HF₂⁻", "ωB97M-V": 42.1, "PBE0-D3(BJ)": 39.1, "r²SCAN-D4": 28.6, "LC-ωPBE-D3(BJ)": 48.4, "ωB97M-V in C-PCM": 35.2}, {"member": "H₃PO₄", "ωB97M-V": 75.0, "PBE0-D3(BJ)": 63.1, "r²SCAN-D4": 57.0, "LC-ωPBE-D3(BJ)": 68.2, "ωB97M-V in C-PCM": 76.2}]}, {"quantity": "the free energy of the whole reaction with the neutral reagent, between separate molecules with no explicit water at 25 °C, in kJ/mol", "methods_and_checks": ["Each cluster is a free molecule, whose name gives the bond that breaks after a dash, or as atoms 1 and 2 of its SMILES, and one step's rate isn't a film's etch rate. The functionals' values are def2-TZVPD single points by PySCF 2.15.1, in SMD water unless another continuum is named, on B3LYP-D4's structures, which a learned potential proposed, and with B3LYP-D4's vibrations. Any CCSD(T) is Psi4 1.11's DLPNO, with MP2's correction to the basis limit and ωB97M-V's solvation. The separate reactants are the cluster alone, and the etchant with its waters, each at 1 mol/L but for water, which is pure.", "Against eight measured equilibria, ωB97M-V's net reactions are 28 kJ/mol (109%) too favourable for the four in which HF replaces a borate's OH, and 6 (47%) off on average for the rest.", {"for": ["HF"], "about": "Against the NBS tables (Wagman et al., J. Phys. Chem. Ref. Data 11, Suppl. 2, 1982), ωB97M-V in SMD hydrates a lone HF 14 kJ/mol (43%) too weakly, and a water 4 kJ/mol (16%) too strongly, which by itself makes the side with HF too high."}], "members": [{"member": "water", "ωB97M-V": 0.0, "PBE0-D3(BJ)": 0.2, "r²SCAN-D4": -0.7, "LC-ωPBE-D3(BJ)": 1.8, "CCSD(T)": 1.7, "ωB97M-V in C-PCM": 1.0}, {"member": "HF", "ωB97M-V": -34.1, "PBE0-D3(BJ)": -32.7, "r²SCAN-D4": -37.0, "LC-ωPBE-D3(BJ)": -31.2, "CCSD(T)": -33.4, "ωB97M-V in C-PCM": -30.8}, {"member": "H₃PO₄", "ωB97M-V": 7.5, "PBE0-D3(BJ)": 7.2, "r²SCAN-D4": 7.6, "LC-ωPBE-D3(BJ)": 7.4, "CCSD(T)": 7.5, "ωB97M-V in C-PCM": 6.6}], "agreement": {"margin": 4.0, "all methods": {"on_each_member's_sign": {"agree": 2, "disagree": 0, "too_close_to_tell": 1}, "on_each_pair's_order": {"agree": 3, "disagree": 0}}, "PBE0-D3(BJ) against ωB97M-V": {"on_each_member's_sign": {"agree": 2, "disagree": 0, "too_close_to_tell": 1}, "on_each_pair's_order": {"agree": 3, "disagree": 0}, "mean_difference": 0.433, "mean_absolute_difference_as_percent_of_the_mean_size": 4.6, "mean_absolute_difference_in_changes_between_members_as_percent_of_their_mean_size": 4.1}, "r²SCAN-D4 against ωB97M-V": {"on_each_member's_sign": {"agree": 2, "disagree": 0, "too_close_to_tell": 1}, "on_each_pair's_order": {"agree": 3, "disagree": 0}, "mean_difference": -1.17, "mean_absolute_difference_as_percent_of_the_mean_size": 8.9, "mean_absolute_difference_in_changes_between_members_as_percent_of_their_mean_size": 7.2}, "LC-ωPBE-D3(BJ) against ωB97M-V": {"on_each_member's_sign": {"agree": 2, "disagree": 0, "too_close_to_tell": 1}, "on_each_pair's_order": {"agree": 3, "disagree": 0}, "mean_difference": 1.53, "mean_absolute_difference_as_percent_of_the_mean_size": 11.5, "mean_absolute_difference_in_changes_between_members_as_percent_of_their_mean_size": 7.2}, "CCSD(T) against ωB97M-V": {"on_each_member's_sign": {"agree": 2, "disagree": 0, "too_close_to_tell": 1}, "on_each_pair's_order": {"agree": 3, "disagree": 0}, "mean_difference": 0.8, "mean_absolute_difference_as_percent_of_the_mean_size": 5.8, "mean_absolute_difference_in_changes_between_members_as_percent_of_their_mean_size": 4.1}, "ωB97M-V in C-PCM against ωB97M-V": {"on_each_member's_sign": {"agree": 2, "disagree": 0, "too_close_to_tell": 1}, "on_each_pair's_order": {"agree": 3, "disagree": 0}, "mean_difference": 1.13, "mean_absolute_difference_as_percent_of_the_mean_size": 12.5, "mean_absolute_difference_in_changes_between_members_as_percent_of_their_mean_size": 10.1}}}]}